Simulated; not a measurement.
{"formula": "CaHfCu2", "space_group": "P4/mmm", "property": "orbital make-up of the electronic states", "method": {"name": "r²SCAN, with Löwdin's projections of the states", "program": "our DFT code", "known_error": "In our tests on 61 crystals, our DFT code and VASP agreed within 0.05 eV on a centre and 1 point on a share nine times in ten, but another choice of orbitals often changes a share by 10 to 60% of itself, and typically moves a centre by 0.1 eV, or by 0.3 for an early metal's d and 0.7 for a metal's p."}, "notes": ["Our DFT code projects the states on free atoms' orbitals, made orthogonal by Löwdin's method, and our own script averages over energy, so counts and shares are approximate.", "A shell's centre is the mean energy of the middle 80% of its filled states, over all its element's atoms, and its marks are the means around their 10% and 90% points. Its count includes its share of the bonds, so a formally empty shell has one too.", "Energies are from the Fermi level, and states are counted down to −12 eV, or −17 for Hf 5d. A shell may have gaps between its marks, so its centre is a mean and needn't be a level. Weight in a distant band can pull a mark far out, and the centre too.", "Densities of states are of both spins, and are converged to about 5%, except beside narrow peaks and in dips. Those at the Fermi level are averaged over about 0.1 eV, so beside a steep edge they take in its tail.", "The rest of the states lies in shells that aren't named, such as most elements' outer s, or in no orbital, as between the atoms. Most metals' empty p shells aren't projected on, so their neighbours' counts and shares take in part of that weight.", "The empty d shell of Ca is projected on for the shares, and not for the counts.", "The d shell of Ca is wide enough to take in part of the neighbours' states, so its weight at the Fermi level can be too high.", "These states are calculated without spin–orbit coupling, which would split Hf 5d."], "values": {"filled_shells": {"Hf 5d": {"electrons_per_atom": 3.4, "centre_eV": -2.4, "lower_mark_eV": -4.6, "upper_mark_eV": -0.4}, "Cu 3d": {"electrons_per_atom": 9.7, "centre_eV": -3.45, "lower_mark_eV": -4.1, "upper_mark_eV": -2.8}}, "states_at_the_fermi_level_per_eV_per_atom": 0.63, "mean_states_per_eV_per_atom_in_ranges_from_the_fermi_level": {"−1.5 to 0 eV": 0.55, "−0.3 to 0 eV": 0.62, "0 to 0.3 eV": 0.84, "0 to 1.5 eV": 0.63}, "shares_at_the_fermi_level_percent": {"Hf 5d": 39, "Ca 3d": 24, "Cu 3d": 9, "the rest": 28}, "states_at_the_fermi_level_per_eV_per_atom_of_its_element": {"Ca 3d": 0.6, "Hf 5d": 0.97, "Cu 3d": 0.11}}, "structure": {"cell": {"a": 3.341, "c": 6.876}, "sites": [["Ca", "1a", 0, 0, 0], ["Hf", "1b", 0, 0, 0.5], ["Cu", "2h", 0.5, 0.5, 0.304]], "relaxed_in": "r²SCAN", "starting_structure": "a calculated one from the Alexandria database"}, "ground_state": {"method": "r²SCAN", "program": "our DFT code", "energy_above_hull_meV_per_atom": 82, "magnetic_order": "none"}, "notes_on_the_results": {"notes": ["Within 1.5 eV of the Fermi level the density of states, per eV and atom and averaged over about 0.1 eV, is highest (1.02) at +0.25 eV. It stays above half of that from −0.62 to +0.42 eV. Within 1.5 eV of the Fermi level it is lowest (0.35) at the lower end of that range."]}, "run_times": {"this_property": ["Our DFT code, r²SCAN single point with density of states, 2 runs (4 atoms, 605 k-points, 4,000-point k-mesh for the density of states): 24 s each on 4 vCPUs (Intel Xeon).", "Of these, the runs added for the analysis of the shells (methods run: r²SCAN) used 96 vCPU-seconds.", "Of these, the runs added for the analysis of the Fermi level (methods run: r²SCAN) used 96 vCPU-seconds.", "A calculation may also rest on runs that weren't added for it."]}}